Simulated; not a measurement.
{"formula": "La6Pt4Bi", "space_group": "Cmcm", "property": "electric field gradients and quadrupole couplings", "method": {"name": "r²SCAN", "program": "dft", "known_error": "These runs use the DFT code's usual PAW data, as the ground state did."}, "notes": ["Spin–orbit coupling is left out, which can move the gradients at and beside Pt and Bi. In our tests it moved some heavy elements' by next to nothing, and Bi's in Bi₂Se₃ by over half.", "The gradients are those of the magnetic state, whose order, uneven filling of the orbitals or slight distortion can give a site a gradient or an asymmetry that the structure's symmetry forbids. Where it makes a site's atoms differ, the largest is given. An NQR line leaves out the hyperfine field of that order, which would split it."], "caution": "The crystal's structure or ground state is in some doubt; see the notes after the results.", "structure": {"cell": {"a": 4.365, "b": 14.147, "c": 21.63}, "sites": [["La", "4a", 0, 0, 0], ["La", "4c", 0, 0.1658, 0.25], ["La", "8f", 0, 0.2682, 0.5827], ["La", "8f", 0, 0.4632, 0.1556], ["Pt", "8f", 0, 0.0976, 0.1235], ["Pt", "8f", 0, 0.3629, 0.041], ["Bi", "4c", 0, 0.8438, 0.25]], "relaxed_in": "r²SCAN", "starting_structure": "a calculated one from the Alexandria database"}, "values": {"sites": {"La1": {"Vzz_1e21_V_per_m2": 4.02, "asymmetry": 0.26, "isotope": "139La", "quadrupole_coupling_size_MHz": 20.0, "highest_NQR_line_MHz": 4.26}, "La2": {"Vzz_1e21_V_per_m2": -1.56, "asymmetry": 0.31, "isotope": "139La", "quadrupole_coupling_size_MHz": 7.79, "highest_NQR_line_MHz": 1.65}, "La3": {"Vzz_1e21_V_per_m2": 4.91, "asymmetry": 0.15, "isotope": "139La", "quadrupole_coupling_size_MHz": 24.4, "highest_NQR_line_MHz": 5.22}, "La4": {"Vzz_1e21_V_per_m2": 8.19, "asymmetry": 0.09, "isotope": "139La", "quadrupole_coupling_size_MHz": 40.8, "highest_NQR_line_MHz": 8.73}, "Pt1": {"Vzz_1e21_V_per_m2": 4.31, "asymmetry": 0.2}, "Pt2": {"Vzz_1e21_V_per_m2": 8.72, "asymmetry": 0.19}, "Bi": {"Vzz_1e21_V_per_m2": -16.9, "asymmetry": 0.28, "Vzz_axis": "along a", "isotope": "209Bi", "quadrupole_coupling_size_MHz": 173, "highest_NQR_line_MHz": 28.6}}}, "ground_state": {"method": "r²SCAN", "program": "dft", "energy_above_hull_meV_per_atom": 30, "magnetic_order": "ferromagnetic", "kind_of_order_is_decided_in_this_method": false}, "notes_on_the_results": {"notes": ["The gradients are for atoms at rest. Vzz is the tensor's principal value of largest size. A coupling is the size of eQVzz/h, for the isotope's tabulated quadrupole moment Q (Stone, IAEA, INDC(NDS)-0833, 2021, and for Bi arXiv:2503.19488). A site's number counts its element's sites in the structure's order.", "By Löwdin's projections in the DFT code, Bi's p orbital along the axis of Vzz holds 1.30 electrons, and the two across it 1.29 each on average. These counts move charge from anions to cations, so they compare only between sites with like neighbours, and to about 0.03 electron. In our tests an imbalance of under 0.2 electron followed the gradient poorly.", "The gradient at Pt1 and Pt2 is what is left of large parts that cancel.", "At La1, La2, La3, La4, Pt1 and Pt2, a coarser mesh of k-points may change the gradient by up to a quarter, or by 0.04 × 10²¹ V/m² where it is small.", "We haven't compared a gradient at Pt1 and Pt2 with measurement, so the known error doesn't cover it.", "The remaining notes are on the crystal's structure and ground state.", "The magnetic order is undecided, since a rougher run with opposed spins, which are slight within the atomic spheres, ended near or below parallel spins and wasn't followed up. DFT often gives a metal weak moments that the real one lacks, so this one's may not be real."]}, "run_times": {"this_property": ["r²SCAN single point with electric field gradients (22 atoms, 300 k-points, spin-polarised): 4.8 min on 16 vCPUs (Intel Xeon).", "r²SCAN single point with electric field gradients on a coarser k-mesh as a check (22 atoms, 160 k-points, spin-polarised): 5.8 min on 16 vCPUs (Intel Xeon).", "r²SCAN single point, 2 runs (22 atoms, 160 k-points, spin-polarised): 2.1 to 7.4 min each on 16 vCPUs.", "Together these used 5.3 vCPU-hours."]}}